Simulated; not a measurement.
{"formula": "LiCuSbO4", "space_group": "Imma", "property": "magnetic ground state among collinear orders", "method": {"name": "r²SCAN", "program": "dft", "known_error": "On insulators without a U in our tests, it told rightly whether a magnet has a net moment or is an antiferromagnet in 124 of 135, missed measured ordered moments by 0.4 μB on average, and gave an order to 9 of 22 that really have none. Its competing phases and elements may have used any of our builds. Put on one zero, their energies agreed within 0.13 meV per atom in nine of ten, but about one magnetic run in fifty ended in another state."}, "notes": ["The moments are spins alone, and a site's is that within a sphere whose radius is about 0.4 of its atom's shortest bond.", "A label such as O1 counts that element's sites, in the structure's order.", "The values with spin–orbit coupling rest on a further run, with no atom moved and the spins started along c. All the others leave it out."], "caution": "Some of these results are doubtful; see the notes after them.", "values": {"magnetic_order": "ferromagnetic", "kind_of_order_is_decided_in_this_method": false, "net_moment_μB_per_formula_unit": 1.0, "magnetisation_T": 0.15, "site_moments_μB": {"Cu": 0.67, "O1": 0.16}, "with_spin_orbit": {"sizes_of_spin_moments_μB": {"Cu": 0.67, "O": {"from": 0.0, "to": 0.16}}, "net_spin_moment_μB_per_formula_unit": 1.0}, "without_it_on_the_same_k_points": {"sizes_of_spin_moments_μB": {"Cu": 0.67, "O": {"from": 0.0, "to": 0.16}}, "net_spin_moment_μB_per_formula_unit": 1.0}, "list_of_orders": [{"order": "parallel spins", "energy_meV_per_magnetic_atom": 0}, {"order": "spins opposed in none of the Cu–Cu pairs at 2.86 Å, half at 5.51 Å and all at 6.04 Å", "energy_meV_per_magnetic_atom": 0.3}, {"order": "spins opposed in none of the Cu–Cu pairs at 2.86 Å, all at 5.51 Å and none at 6.04 Å", "energy_meV_per_magnetic_atom": 1.5}, {"order": "spins opposed in half of the Cu–Cu pairs at 2.86 Å, half at 5.51 Å and all at 6.04 Å", "energy_meV_per_magnetic_atom": 3.5}, {"order": "spins opposed in all of the Cu–Cu pairs at 2.86 Å, all at 5.51 Å and none at 6.04 Å", "energy_meV_per_magnetic_atom": 14.7}]}, "structure": {"cell": {"a": 5.725, "b": 6.04, "c": 9.224}, "sites": [["Li", "4e", 0, 0.25, 0.6559], ["Cu", "4c", 0.25, 0.25, 0.25], ["Sb", "4a", 0, 0, 0], ["O", "8h", 0, 0.0294, 0.2143], ["O", "8i", 0.2318, 0.25, 0.9862]], "relaxed_in": "r²SCAN", "starting_structure": "a calculated one from the Materials Project"}, "ground_state": {"method": "r²SCAN", "program": "dft", "energy_above_hull_meV_per_atom": 41}, "notes_on_the_results": {"notes": ["By their coarse meshes of k-points, the list's energies can be several meV off.", "Another structure of this formula, one from the Materials Project in space group Cmc2_1, lies 19 meV per atom below the crystal.", "The magnetic order is undecided, since the lowest states are too close to rank with confidence. One of them has opposed spins and no net moment, and the values are for another.", "This is the lowest state found from ten collinear starts. The list's distances and energies, per Cu, are from rougher runs with fewer k-points, on the structure relaxed from parallel spins. With the full k-points, and relaxed only where that promised a gain, the best other state lies 0.3 meV per Cu higher. The gap depends on the order: in r²SCAN and on the same k-points, another state, with opposed spins and no net moment, has a gap that is 0.06 eV wider. The list leaves out further states, from +3.9 up.", "Without a U, the gap in r²SCAN of a compound with moments on an open d shell can be several times too narrow."]}}